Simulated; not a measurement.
{"formula": "NbV3Mo", "space_group": "C2/m", "property": "magnetic ground state among collinear orders", "method": {"name": "r²SCAN", "program": "dft", "known_error": "On metals of V to Ni other than oxides and halides in our tests, it told rightly whether a magnet has a net moment or is an antiferromagnet in 82 of 96, made strong magnets' net moments 14% too large on average, and gave moments to 13 of 22 that have no magnetic order. Its competing phases and elements may have used any of our builds. Put on one zero, their energies agreed within 0.13 meV per atom in nine of ten, but about one magnetic run in fifty ended in another state."}, "notes": ["The moments are spins alone, and a site's is that within a sphere whose radius is about 0.4 of its atom's shortest bond.", "A label such as V1 counts that element's sites, in the structure's order.", "The polarisation is averaged over about 0.1 eV.", "Moments that are too large can reverse the polarisation's sign, as they do in iron.", "In our tests r²SCAN made most magnetic metals' net moments too large, a few by over half. A weak moment can be several times too large, and even a large one may not be real."], "caution": "Some of these results are doubtful; see the notes after them.", "structure": {"cell": {"a": 13.021, "b": 4.247, "c": 5.404, "beta": 99.31}, "sites": [["Nb", "4i", 0.1982, 0, 0.1437], ["V", "4i", 0.0008, 0, 0.7507], ["V", "4i", 0.1959, 0, 0.64], ["V", "4i", 0.4046, 0, 0.0496], ["Mo", "4i", 0.4009, 0, 0.5471]], "relaxed_in": "r²SCAN", "starting_structure": "a calculated one from the Alexandria database"}, "values": {"magnetic_order": "ferrimagnetic", "kind_of_order_is_decided_in_this_method": false, "net_moment_μB_per_formula_unit": 0.3, "magnetisation_T": 0.047, "site_moments_μB": {"V1": 0.76, "V2": 0.25, "V3": -0.66, "Mo": -0.11}, "spin_polarisation_at_fermi_level_percent": 10, "list_of_orders": [{"order": "the ground state's order (spins opposed in all of the V1–V3 pairs at 2.60 Å, none of the V3–V3 pairs at 2.62 Å and none of the V1–V2 pairs at 2.70 Å)", "energy_meV_per_magnetic_atom": 0}, {"order": "spins opposed in all of the V1–V3 pairs at 2.60 Å, none of the V3–V3 pairs at 2.62 Å and all of the V1–V2 pairs at 2.70 Å", "energy_meV_per_magnetic_atom": 3.4}, {"order": "spins opposed in all of the V1–V2 pairs at 2.70 Å (0.2 μB on only 1/3 of the V)", "energy_meV_per_magnetic_atom": 7.8}]}, "ground_state": {"method": "r²SCAN", "program": "dft", "energy_above_hull_meV_per_atom": 78}, "notes_on_the_results": {"notes": ["Another order lies about as low in the rougher runs, and the net moment is small, so the kind of order isn't decided.", "By their coarse meshes of k-points, the list's energies can be several meV off.", "Spins are opposed in all of the V1–V3 pairs at 2.60 Å and in none of the V3–V3 pairs at 2.62 Å. DFT often gives a metal weak moments that the real one lacks, so this one's may not be real.", "This is the lowest state found from 43 collinear starts. The list's distances and energies, per magnetic atom, are from rougher runs with fewer k-points, on the structure relaxed from parallel spins. Some spins of a parallel start turned over by themselves, so there is no relaxed parallel state to compare with. The list leaves out further states, from +9.2 up. The atoms that count as magnetic here are 2/3 of the V."]}}